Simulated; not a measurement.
{"formula": "K4MnAs2S8", "space_group": "P2/c", "property": "magnetic ground state among collinear orders", "method": {"name": "r²SCAN+rVV10", "program": "dft", "known_error": "On insulators without a U in our tests, it told rightly whether a magnet has a net moment or is an antiferromagnet in 124 of 135, missed measured ordered moments by 0.4 μB on average, and gave an order to 9 of 22 that really have none. Its competing phases and elements may have used any of our builds. Put on one zero, their energies agreed within 0.13 meV per atom in nine of ten, but about one magnetic run in fifty ended in another state."}, "notes": ["The moments are spins alone, and a site's is that within a sphere whose radius is about 0.4 of its atom's shortest bond.", "Without a U, the gap in r²SCAN+rVV10 of a compound with moments on an open d shell can be several times too narrow."], "caution": "Some of these results are doubtful; see the notes after them.", "values": {"magnetic_order": "antiferromagnetic", "kind_of_order_is_decided_in_this_method": true, "net_moment_μB_per_formula_unit": 0.0, "site_moments_μB": {"Mn": [4.36, -4.36]}, "list_of_orders": [{"order": "the ground state's order (spins opposed in all of the Mn–Mn pairs at 4.03 Å, none at 6.79 Å, none at 7.16 Å and all at 8.44 Å)", "energy_meV_per_magnetic_atom": -5.0}, {"order": "spins opposed in all of the Mn–Mn pairs at 4.03 Å, none at 6.79 Å, none at 7.16 Å and none at 8.44 Å", "energy_meV_per_magnetic_atom": -5.0}, {"order": "spins opposed in all of the Mn–Mn pairs at 4.03 Å, all at 6.79 Å, none at 7.16 Å and all at 8.44 Å", "energy_meV_per_magnetic_atom": -4.9}, {"order": "spins opposed in all of the Mn–Mn pairs at 4.03 Å, all at 6.79 Å, none at 7.16 Å and none at 8.44 Å", "energy_meV_per_magnetic_atom": -4.8}, {"order": "parallel spins", "energy_meV_per_magnetic_atom": 0}]}, "structure": {"cell": {"a": 9.111, "b": 8.532, "c": 21.492, "beta": 110.01}, "sites": [["K", "2e", 0, 0.0914, 0.25], ["K", "2e", 0, 0.6207, 0.25], ["K", "4g", 0.2689, 0.3826, 0.985], ["K", "4g", 0.2954, 0.396, 0.1639], ["K", "4g", 0.4727, 0.1143, 0.8664], ["Mn", "4g", 0.1265, 0.1296, 0.4582], ["As", "4g", 0.1187, 0.1641, 0.6145], ["As", "4g", 0.3261, 0.3114, 0.3757], ["S", "4g", 0.0808, 0.3504, 0.3672], ["S", "4g", 0.1001, 0.3384, 0.5387], ["S", "4g", 0.1121, 0.1106, 0.882], ["S", "4g", 0.1786, 0.0503, 0.0709], ["S", "4g", 0.2805, 0.2342, 0.7082], ["S", "4g", 0.3512, 0.1965, 0.2912], ["S", "4g", 0.4104, 0.1588, 0.4626], ["S", "4g", 0.4534, 0.4723, 0.8924]], "relaxed_in": "r²SCAN+rVV10", "starting_structure": "a measured one from the Crystallography Open Database"}, "ground_state": {"method": "r²SCAN+rVV10", "program": "dft", "energy_above_hull_meV_per_atom": 13}, "notes_on_the_results": {"notes": ["By their coarse meshes of k-points, the list's energies can be several meV off.", "Spins are opposed in all of the Mn–Mn pairs at 4.03 Å.", "This is the lowest state found from 17 collinear starts. The list's distances and energies, per Mn, are from rougher runs with fewer k-points, on the structure relaxed from parallel spins. With the full k-points, and relaxed only where that promised a gain, this state lies 5.0 meV per Mn below parallel spins. Relaxing this order promised next to no gain, so its structure is the one to which the parallel start relaxed. The list leaves out further states, from −4.8 up."]}}